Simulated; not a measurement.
{"formula": "La2Pd4AgSn3", "space_group": "P-4m2", "property": "Mössbauer parameters", "of": {"nucleus": "119Sn"}, "method": {"name": "r²SCAN", "program": "dft", "known_error": "In our tests its isomer shifts missed 27 measured ones by 0.12 mm/s on average, and its splittings were typically a quarter off, and too large for tin(II)."}, "notes": ["The parameters are for atoms at rest. Velocities are for the γ ray of 23.87 keV. The splitting has the sign of eQVzz, for the excited level's tabulated quadrupole moment Q of −132 mb (Stone, IAEA, INDC(NDS)-0833, 2021). A site's number counts its element's sites in the structure's order.", "The isomer shift is against CaSnO₃ or SnO₂, from the density at the nucleus by a straight line that is fitted to the measured shifts of 27 sites. How well it ranks similar crystals hasn't been tested.", "Spin–orbit coupling is left out, which can move the gradients at and beside Sn. In our tests it moved some heavy elements' by next to nothing, and Bi's in Bi₂Se₃ by over half."], "values": {"sites": {"Sn1": {"isomer_shift_mm_per_s": 1.78, "quadrupole_splitting_mm_per_s": 0.31, "Vzz_1e21_V_per_m2": -3.78, "asymmetry": 0, "Vzz_axis": "along c"}, "Sn2": {"isomer_shift_mm_per_s": 1.7, "quadrupole_splitting_mm_per_s": -0.09, "Vzz_1e21_V_per_m2": 1.05, "asymmetry": 0.08, "Vzz_axis": "at right angles to c"}}, "mean_isomer_shift_mm_per_s": 1.73}, "structure": {"cell": {"a": 4.608, "c": 10.556}, "sites": [["La", "2g", 0, 0.5, 0.251], ["Pd", "1a", 0, 0, 0], ["Pd", "1b", 0.5, 0.5, 0], ["Pd", "2g", 0, 0.5, 0.6301], ["Ag", "1c", 0.5, 0.5, 0.5], ["Sn", "1d", 0, 0, 0.5], ["Sn", "2g", 0, 0.5, 0.8743]], "relaxed_in": "r²SCAN", "starting_structure": "a calculated one from the Alexandria database"}, "ground_state": {"method": "r²SCAN", "program": "dft", "energy_above_hull_meV_per_atom": 26, "magnetic_order": "none"}, "notes_on_the_results": {"notes": ["By Löwdin's projections, Sn1's valence shell holds 1.43 s and 3.06 p electrons, of which the p orbital along the axis of Vzz holds 1.01 electrons, and the two across it 1.02 each on average; Sn2's valence shell holds 1.38 s and 2.92 p electrons, of which the p orbital along the axis of Vzz holds 0.98 electrons, and the two across it 0.97 each on average. These counts move charge from anions to cations, so they compare only between sites with like neighbours, and to about 0.03 electron. In our tests an imbalance of under 0.2 electron followed the gradient poorly. In a few test crystals an s electron was worth about +3.6 mm/s of shift, and a p electron −0.4."]}, "run_times": {"this_property": ["r²SCAN single point with electric field gradients (10 atoms, 1,800 k-points): 35 s on 16 vCPUs (AMD EPYC).", "r²SCAN single point with electric field gradients (10 atoms, 784 k-points): 64 s on 4 vCPUs (AMD EPYC).", "r²SCAN single point (10 atoms, 384 k-points): 48 s on 4 vCPUs (AMD EPYC).", "Together these used 17 vCPU-minutes."]}}